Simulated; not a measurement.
{"formula": "InAlCr2O6", "space_group": "R3", "property": "Bader charges", "method": {"name": "r²SCAN+U (U = 1 eV on Cr), with Bader's analysis of the density", "program": "our DFT code", "known_error": "In our tests on over 100 crystals, our DFT code's and VASP's mean charges of an element differed by 0.01 e in the median, and by about 0.3 e at most, in perchlorates, where our DFT code's match a calculation with all the electrons."}, "notes": ["A Bader charge is not an oxidation state: in a salt it's usually smaller, and in an alloy it also counts how the atoms share the space.", "Our own script averages the atoms' charges, and gives any maximum of the density on a bond between two like atoms of a non-metal or metalloid to those atoms.", "The remaining notes are on the crystal's structure and ground state.", "In our tests on oxides, the gap in r²SCAN with a U missed measured ones by 0.5 eV on average, and was about as often too wide as too narrow.", "r²SCAN+U can choose the wrong magnetic order, or give one to a crystal that really has none."], "values": {"mean_charges_e": {"In": 1.96, "Al": 2.58, "Cr": 1.87, "O": -1.38}, "mean_basin_volumes_Å3": {"In": 11.3, "Al": 3.3, "Cr": 7.8, "O": 11.8}}, "structure": {"cell": {"a": 5.071, "c": 13.647}, "sites": [["In", "3a", 0, 0, 0], ["Al", "3a", 0, 0, 0.4881], ["Cr", "3a", 0, 0, 0.2864], ["Cr", "3a", 0, 0, 0.7921], ["O", "9b", 0.0179, 0.3449, 0.5491], ["O", "9b", 0.0269, 0.7285, 0.3906]], "relaxed_in": "r²SCAN+U (U = 1 eV on Cr)", "starting_structure": "a calculated one from the Alexandria database"}, "ground_state": {"method": "r²SCAN+U", "program": "our DFT code", "energy_above_hull_meV_per_atom": 54, "magnetic_order": "ferromagnetic"}, "run_times": {"this_property": ["Our DFT code, r²SCAN+U single point with Bader charges (10 atoms, 8×8×8 k-mesh, spin-polarised): 20 s on 16 vCPUs (AMD EPYC)."]}}